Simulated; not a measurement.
{"material": "P2₁3 RhSi(100) on Fm-3m YP(100)", "family": "joints between two conductors", "design": {"substrate": "YP", "film": "RhSi", "fit": 1}, "method": "One abrupt interface between two stoichiometric slabs in vacuum, at 0 K, with the film strained to the substrate. Indices are on the axes of each space group's standard setting. Each crystal was relaxed beforehand in r²SCAN+rVV10 in VASP. The learned potential PET-MAD ranked its faces and endings, and with D3 chose the arrangement, and but for magnetic metals and some other magnets set the film's thinning and inner displacements and each slab's far face, which DFT holds as they are. r²SCAN+rVV10 in our DFT code (PAW, 480 eV, dipole correction) relaxed up to 6 Å on each side of the interface, and the same atoms of each slab alone, for up to three pairs of endings. The values are those of the pair with the highest work of separation less the cost of its two cuts, which is the potential's less what the bare slabs gain in DFT.", "check_against_measurements": {"summary": "The works were compared with published values for 30 pairs. The 6 pairs of solid elements, whose values rest on estimated surface energies, were 0.27 J/m² off (root mean square), but the 24 of a metal on a carbide, nitride or boride, mostly measured as liquid drops and then raised by 28% (the median by which the solid metals' calculated surface energies exceed their liquids' measured surface tensions), were 1.3 J/m² too high on average, and their differences hardly beat predicting none (1.15 against 1.26 J/m²). The work functions of 41 faces, nearly all of elements, were 0.31 eV off, and 0.11 eV too low on average. Works between other compounds, and the distance, are unchecked. About a fifth of the library was added after this comparison: most of its magnets, ordered alloys and semimetals, every crystal of over 24 atoms, and those with Pr, Nd or a noble gas.", "properties": {"work of separation": {"bar": "missed, with an error in a change of 1.18 J/m², against a bar of 0.45 and 1.44 for predicting no change", "least_change_taken_as_resolved": "1.45 J/m²"}, "contact potential": {"bar": "missed, with an error in a change of 0.41 eV, against a bar of 0.30 and 0.82 for predicting no change", "least_change_taken_as_resolved": "0.45 eV"}}}, "warnings": ["Nothing tests how far the two crystals would react in time, or whether this interface could be grown. Other faces, endings or oxygen contents can give very different values."], "caution": "Some of these results are doubtful; see the notes after them.", "substrate": {"formula": "YP", "space_group": "Fm-3m", "lattice_lengths_A": [5.67, 5.67, 5.67], "face": "(100)", "cells_in_the_ending": 1, "outer_planes_before_relaxing": "YP, YP at 2.8 Å", "on_the_relaxed_bare_face": "each element's outermost atom lies at a depth of 0.0 Å for P and 0.1 Å for Y", "bare_work_function_eV": 4.03}, "film": {"formula": "RhSi", "space_group": "P2_13", "lattice_lengths_A": [4.678, 4.678, 4.678], "face": "(100)", "cells_in_the_ending": 1, "outer_planes_before_relaxing": "RhSi, RhSi at 0.9 Å, RhSi at 2.3 Å", "on_the_relaxed_bare_face": "each element's outermost atom lies at a depth of 0.0 Å for Rh and 0.1 Å for Si", "note": "The lattice lengths are the unstrained crystal's, and the bare levels the strained film's.", "bare_work_function_eV": 4.63}, "fit": "4 cells of RhSi(100) on 5 of YP(100), with [001] along [01-3], in 80.4 Å² and 130 atoms; the film is strained by −4.2% and −4.2% in the plane and +6.6% along its normal", "values": {"work_of_separation_J_per_m2": 1.7, "shortest_distance_across_A": 2.44, "contact_potential_eV": 0.6}, "standard_errors": {}, "definitions": {"work_of_separation_J_per_m2": "The energy to part the interface into two relaxed slabs, with the film still strained.", "shortest_distance_across_A": "The shortest distance between an atom of the substrate and one of the film.", "contact_potential_eV": "The film's work function less the substrate's, on the bare faces that join."}, "search": ["the learned potential PET-MAD, with D3's dispersion, relaxed 32 placings, and has a work of separation of 1.90 J/m² for this one", "YP ends, before relaxing and in one cell of its face, in YP, YP at 2.8 Å", "RhSi ends, before relaxing and in one cell of its face, in RhSi, RhSi at 0.9 Å, RhSi at 2.3 Å", "RhSi is chiral, and the search may have laid it in either hand"], "other_endings": [], "bonding": "shortest distance across 2.44 Å (Si–P, the film's atom first); contacts within 1.17 times their covalent radii and 0.7 Å of both atoms' shortest: Si–P 2.5 per nm² at 2.44–2.52 Å, Rh–P 5.0 per nm² at 2.48–2.57 Å, Rh–Y 6.2 per nm² at 2.84–3.46 Å, Si–Y 6.2 per nm² at 2.91–3.39 Å", "structure": {"cell_A": [[4.009, 8.018, 0.0], [-8.018, 4.009, 0.0], [0.0, 0.0, 38.4]], "symbols": "Y P Y P Y P Y P Y P Y P Y P Y P Y P Y P Y P Y P Y P Y P Y P Y P Y P Y P Y P Y P Y P Y P Y P Y P Y P Rh Si Si Rh Rh Si Si Rh Rh Si Si Rh Rh Si Si Rh Rh Si Si Rh Rh Si Si Rh Rh Si Si Rh Rh Si Si Rh Rh Si Si Rh Rh Si Si Rh Rh Si Si Rh Rh Si Si Rh Rh Si Si Rh Rh Si Si Rh Rh Si Si Rh Rh Si Si Rh Rh Si Si Rh Rh Si Si Rh Rh Si Si Rh Rh Si Si Rh", "substrate_atoms": 50, "positions_from_the_learned_potential_A": [[-4.01, 4.01, 7.08], [-2.0, 6.02, 6.96], [-2.0, 6.02, 9.81], [-4.01, 4.01, 9.84], [-4.01, 4.01, 12.66], [-2.0, 6.01, 12.66], [-2.04, 6.0, 15.51], [-4.03, 4.0, 15.5], [-4.06, 3.97, 18.32], [-2.06, 5.93, 18.34], [-4.01, 8.02, 7.08], [-2.0, 10.03, 6.96], [-2.0, 10.02, 9.81], [-4.01, 8.02, 9.84], [-4.01, 8.02, 12.66], [-2.0, 10.02, 12.66], [-1.99, 10.01, 15.5], [-3.99, 8.03, 15.53], [-3.99, 8.07, 18.4], [-1.91, 9.98, 18.44], [-0.0, 0.0, 7.08], [-6.01, 6.02, 6.96], [-6.01, 6.02, 9.81], [-0.0, 0.0, 9.84], [0.0, 0.0, 12.66], [-6.01, 6.01, 12.66], [-6.0, 6.06, 15.51], [-7.98, 4.02, 15.42], [0.05, 0.12, 18.16], [-6.04, 6.12, 18.34], [-0.0, 4.01, 7.08], [2.0, 6.02, 6.96], [2.0, 6.02, 9.81], [-0.0, 4.01, 9.84], [-0.0, 4.01, 12.66], [2.0, 6.01, 12.66], [2.05, 6.02, 15.51], [-0.01, 4.02, 15.44], [-0.09, 3.99, 18.17], [2.14, 6.08, 18.34], [-0.0, 8.02, 7.08], [-2.0, 2.01, 6.96], [-2.0, 2.01, 9.81], [-0.0, 8.02, 9.84], [-0.0, 8.02, 12.66], [-2.0, 2.0, 12.66], [-2.03, 1.98, 15.46], [-0.02, 7.99, 15.46], [0.05, 7.86, 18.23], [-2.04, 1.94, 18.23], [-1.33, 2.75, 31.43], [0.3, 1.02, 31.44], [1.73, 8.78, 30.74], [1.31, 3.03, 30.49], [-2.86, 2.56, 29.05], [-0.51, 2.36, 29.05], [-1.89, 4.58, 28.18], [2.56, 8.36, 28.04], [-1.33, 2.79, 26.63], [0.33, 0.98, 26.54], [1.71, 8.77, 25.71], [1.26, 2.99, 25.58], [-2.83, 2.53, 24.18], [-0.48, 2.34, 24.02], [-1.87, 4.59, 23.24], [2.61, 8.36, 23.06], [-1.34, 2.83, 21.71], [0.23, 0.95, 21.37], [1.67, 9.0, 20.48], [1.29, 2.97, 20.56], [0.67, 6.76, 31.43], [2.3, 5.03, 31.44], [-0.27, 4.77, 30.74], [3.32, 7.04, 30.49], [-0.86, 6.57, 29.05], [1.49, 6.37, 29.05], [0.12, 8.59, 28.18], [0.55, 4.35, 28.04], [0.67, 6.8, 26.63], [2.34, 4.99, 26.54], [-0.29, 4.76, 25.72], [3.26, 7.0, 25.57], [-0.82, 6.53, 24.18], [1.54, 6.38, 23.99], [0.11, 8.64, 23.19], [0.62, 4.34, 23.08], [0.61, 6.9, 21.69], [2.24, 4.99, 21.39], [-0.32, 4.84, 20.93], [3.08, 7.02, 20.54], [-5.34, 4.76, 31.43], [-3.71, 3.02, 31.44], [-2.28, 10.78, 30.74], [-2.69, 5.04, 30.49], [-6.87, 4.56, 29.05], [-4.52, 4.36, 29.05], [-5.9, 6.59, 28.18], [-1.45, 10.36, 28.04], [-5.34, 4.8, 26.63], [-3.67, 2.98, 26.54], [-2.3, 10.77, 25.71], [-2.74, 4.99, 25.57], [-6.85, 4.54, 24.2], [-4.5, 4.34, 24.04], [-5.88, 6.55, 23.24], [-1.44, 10.37, 23.11], [-5.42, 4.73, 21.69], [-3.67, 3.04, 21.46], [-2.52, 10.81, 20.65], [-2.7, 5.14, 20.61], [-3.33, 8.77, 31.43], [-1.71, 7.03, 31.44], [-4.28, 6.77, 30.74], [-0.69, 9.04, 30.49], [-4.87, 8.57, 29.05], [-2.52, 8.37, 29.05], [-3.89, 10.6, 28.18], [-3.46, 6.35, 28.04], [-3.33, 8.81, 26.63], [-1.67, 6.99, 26.54], [-4.3, 6.76, 25.72], [-0.74, 9.0, 25.57], [-4.84, 8.53, 24.19], [-2.48, 8.37, 24.03], [-3.9, 10.6, 23.24], [-3.43, 6.34, 23.11], [-3.42, 8.84, 21.71], [-1.7, 7.12, 21.45], [-4.4, 6.75, 20.97], [-0.81, 9.17, 20.59]], "relaxed_positions_A": [[-4.01, 4.01, 7.08], [-2.0, 6.02, 6.96], [-2.0, 6.02, 9.81], [-4.01, 4.01, 9.84], [-4.01, 4.01, 12.66], [-2.0, 6.01, 12.66], [-2.03, 6.02, 15.49], [-4.03, 4.02, 15.5], [-4.06, 4.02, 18.31], [-2.06, 5.98, 18.33], [-4.01, 8.02, 7.08], [-2.0, 10.03, 6.96], [-2.0, 10.02, 9.81], [-4.01, 8.02, 9.84], [-4.01, 8.02, 12.66], [-2.0, 10.02, 12.66], [-2.0, 10.02, 15.48], [-3.99, 8.05, 15.52], [-4.0, 8.09, 18.42], [-1.89, 10.03, 18.45], [-0.0, 0.0, 7.08], [-6.01, 6.02, 6.96], [-6.01, 6.02, 9.81], [-0.0, 0.0, 9.84], [0.0, 0.0, 12.66], [-6.01, 6.01, 12.66], [-6.0, 6.06, 15.49], [-7.98, 4.02, 15.43], [0.05, 0.15, 18.16], [-6.05, 6.17, 18.31], [-0.0, 4.01, 7.08], [2.0, 6.02, 6.96], [2.0, 6.02, 9.81], [-0.0, 4.01, 9.84], [0.0, 4.01, 12.66], [2.0, 6.01, 12.66], [2.04, 6.02, 15.5], [-0.01, 4.03, 15.44], [-0.12, 4.01, 18.17], [2.15, 6.1, 18.35], [-0.0, 8.02, 7.08], [-2.0, 2.01, 6.96], [-2.0, 2.01, 9.81], [-0.0, 8.02, 9.84], [0.0, 8.02, 12.66], [-2.0, 2.0, 12.66], [-2.03, 2.0, 15.46], [-0.02, 8.0, 15.47], [0.07, 7.89, 18.24], [-2.04, 1.97, 18.26], [-1.32, 2.72, 31.5], [0.31, 0.98, 31.5], [1.74, 8.74, 30.8], [1.33, 2.99, 30.56], [-2.85, 2.52, 29.12], [-0.5, 2.32, 29.12], [-1.88, 4.55, 28.24], [2.57, 8.32, 28.11], [-1.32, 2.76, 26.7], [0.35, 0.94, 26.61], [1.72, 8.74, 25.77], [1.28, 2.95, 25.64], [-2.85, 2.5, 24.22], [-0.49, 2.32, 24.07], [-1.87, 4.56, 23.31], [2.59, 8.35, 23.05], [-1.34, 2.83, 21.73], [0.25, 0.94, 21.36], [1.66, 8.97, 20.55], [1.31, 2.95, 20.58], [0.69, 6.73, 31.5], [2.32, 4.99, 31.5], [-0.26, 4.73, 30.8], [3.33, 7.0, 30.56], [-0.84, 6.53, 29.12], [1.5, 6.33, 29.12], [0.13, 8.56, 28.24], [0.57, 4.31, 28.11], [0.69, 6.77, 26.7], [2.35, 4.95, 26.61], [-0.27, 4.73, 25.76], [3.28, 6.97, 25.64], [-0.83, 6.53, 24.22], [1.53, 6.37, 24.03], [0.1, 8.61, 23.26], [0.6, 4.31, 23.13], [0.6, 6.9, 21.73], [2.24, 4.99, 21.41], [-0.29, 4.82, 20.96], [3.08, 7.0, 20.56], [-5.33, 4.72, 31.5], [-3.7, 2.99, 31.5], [-2.27, 10.75, 30.8], [-2.68, 5.0, 30.56], [-6.86, 4.53, 29.12], [-4.51, 4.32, 29.12], [-5.89, 6.55, 28.24], [-1.44, 10.32, 28.11], [-5.33, 4.76, 26.7], [-3.66, 2.94, 26.61], [-2.29, 10.73, 25.76], [-2.72, 4.96, 25.64], [-6.87, 4.51, 24.24], [-4.51, 4.31, 24.11], [-5.89, 6.53, 23.3], [-1.46, 10.36, 23.14], [-5.4, 4.72, 21.73], [-3.66, 3.05, 21.53], [-2.55, 10.79, 20.67], [-2.66, 5.16, 20.6], [-3.32, 8.73, 31.5], [-1.69, 7.0, 31.5], [-4.27, 6.74, 30.8], [-0.68, 9.01, 30.56], [-4.85, 8.54, 29.12], [-2.5, 8.33, 29.12], [-3.88, 10.56, 28.24], [-3.44, 6.31, 28.11], [-3.32, 8.77, 26.7], [-1.66, 6.95, 26.61], [-4.29, 6.73, 25.77], [-0.72, 8.97, 25.64], [-4.85, 8.51, 24.24], [-2.5, 8.35, 24.08], [-3.92, 10.59, 23.28], [-3.44, 6.3, 23.15], [-3.42, 8.82, 21.75], [-1.7, 7.14, 21.52], [-4.4, 6.73, 21.0], [-0.82, 9.19, 20.63]], "largest_force_eV_per_A": 0.029}, "notes_on_the_results": {"warnings": ["YP has few states at its Fermi level, which its faces, strain or doping can therefore move, and it's calculated without spin–orbit coupling."]}, "run_times": ["structure search with the learned potential PET-MAD and D3 (130 atoms): 117 s on 16 vCPUs (Intel Xeon).", "r²SCAN+rVV10 relaxation of a slab in our DFT code, 3 runs (50 to 130 atoms): 19 to 146 s each on 16 vCPUs (AMD EPYC).", "r²SCAN+rVV10 single point of a slab in our DFT code (130 atoms): 303 s on 60 vCPUs (Intel Xeon).", "r²SCAN+rVV10 single point of a slab in our DFT code, 2 runs (50 to 80 atoms): 35 to 147 s each on 16 vCPUs (AMD EPYC)."]}